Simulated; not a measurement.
{"formula": "Ti2IrPd2PtAl2", "space_group": "P-4m2", "property": "relaxed structure and formation energy", "method": {"name": "r²SCAN", "program": "dft", "known_error": "On alloys and other crystals with few anions or none in our tests, it missed measured formation enthalpies by 0.05 eV per atom and volumes by 1.5% on average. Its competing phases and elements may have used any of our builds. Put on one zero, their energies agreed within 0.13 meV per atom in nine of ten, but about one magnetic run in fifty ended in another state."}, "notes": ["A learned potential took the relaxation's first steps, and DFT finished it. No distortion of lower symmetry was looked for, except any that an order of spins or orbitals brings, so the crystal may be unstable against one.", "The values with spin–orbit coupling rest on a further run, with no atom moved. All the others leave it out.", "The hull is built from a list of measured and predicted phases of these elements, in the same method. Most of those were relaxed by a learned potential and then loosely by DFT, which in a few left the potential's cell as it was.", "In our tests the cohesive energies of 22 transition metals missed by 0.4 eV per atom on average, and a compound carries its elements' errors in proportion.", "The states at the Fermi level are averaged over about 0.1 eV.", "A label such as Pd1 counts that element's sites, in the structure's order.", "Our list of phases has no other structure of this formula, so none was compared."], "values": {"formation_energy_eV_per_atom": -0.916, "energy_above_hull_meV_per_atom": 38, "cohesive_energy_eV_per_atom": 5.61, "band_gap_eV": 0.0, "states_at_fermi_level_per_eV_per_atom": 0.73, "unenhanced_sommerfeld_coefficient_mJ_per_K2_per_mol_of_atoms": 1.71, "density_g_per_cm3": 10.51, "volume_Å3_per_atom": 14.81, "magnetic_order": "none", "formation_energy_with_spin_orbit_eV_per_atom": -0.908, "band_gap_with_spin_orbit_eV": 0.0, "states_at_fermi_level_with_spin_orbit_per_eV_per_atom": 0.71, "dimensions_of_bonding": 3, "is_polar": false, "nearest_neighbours_Å": {"Ti–Ir": 2.66, "Ti–Pd": 2.66, "Ir–Al": 2.68, "Pd–Al": 2.68, "Pt–Al": 2.68}, "neighbours": {"Ti": "2 Ir at 2.66 Å, 4 Pd (2 at 2.66 and 2 at 2.70 Å), 2 Pt at 2.70 Å and 6 Al (1 at 3.02, 1 at 3.08 and 4 at 3.12 Å)", "Ir": "4 Ti at 2.66 Å, 4 Al at 2.68 Å and 6 Pd (2 at 3.05 and 4 at 3.12 Å)", "Pd1": "4 Ti at 2.66 Å, 4 Al at 2.68 Å, 2 Pt at 3.05 Å and 4 Ir at 3.12 Å", "Pd2": "4 Al at 2.68 Å, 4 Ti at 2.70 Å, 2 Ir at 3.05 Å and 4 Pt at 3.12 Å", "Pt": "4 Al at 2.68 Å, 4 Ti at 2.70 Å and 6 Pd (2 at 3.05 and 4 at 3.12 Å)", "Al": "2 Ir at 2.68 Å, 4 Pd at 2.68 Å, 2 Pt at 2.68 Å and 6 Ti (1 at 3.02, 1 at 3.08 and 4 at 3.12 Å)"}, "lowest_mixture_of_other_formulas": [{"formula": "PdAl", "space_group": "P2_13", "share_of_atoms": 0.5, "formation_energy_eV_per_atom": -0.926, "structure_is_from": "the Materials Project"}, {"formula": "TiIr", "space_group": "Cmmm", "share_of_atoms": 0.25, "formation_energy_eV_per_atom": -0.957, "structure_is_from": "OQMD"}, {"formula": "TiPt", "space_group": "P2_1/m", "share_of_atoms": 0.25, "formation_energy_eV_per_atom": -1.005, "structure_is_by_analogy": true}], "energy_above_that_mixture_meV_per_atom": 38}, "structure": {"cell": {"a": 4.405, "c": 6.107}, "sites": [["Ti", "2g", 0, 0.5, 0.2455], ["Ir", "1a", 0, 0, 0], ["Pd", "1b", 0.5, 0.5, 0], ["Pd", "1d", 0, 0, 0.5], ["Pt", "1c", 0.5, 0.5, 0.5], ["Al", "2g", 0, 0.5, 0.7503]], "relaxed_in": "r²SCAN", "before_relaxation": {"source": "a calculated one from the Open Quantum Materials Database", "space_group": "P-4m2", "cell": {"a": 4.399, "c": 6.212}, "sites": [["Ti", "2g", 0, 0.5, 0.2455], ["Ir", "1a", 0, 0, 0], ["Pd", "1b", 0.5, 0.5, 0], ["Pd", "1d", 0, 0, 0.5], ["Pt", "1c", 0.5, 0.5, 0.5], ["Al", "2g", 0, 0.5, 0.7509]]}}, "notes_on_the_results": {"notes": ["The formation energy is relative to ω-Ti (lower in r²SCAN than its usual form), fcc Ir, fcc Pd (ferromagnetic in r²SCAN, unlike the real metal; the moments lower that metal by about 10 meV per Pd atom), fcc Pt and fcc Al.", "No lower state came from starting with parallel or opposed spins."]}, "run_times": {"relaxation_and_ground_state": ["The learned potential PET-MAD, first guess at the structure, which DFT may not use (8 atoms): 14 s on 4 vCPUs (AMD EPYC).", "r²SCAN single point, 9 runs: from 7 s (8 atoms, 256 k-points, light settings) to 33 s (16 atoms, 128 k-points, spin-polarised, light settings) on 4 vCPUs (AMD EPYC), summing to 2.8 min.", "r²SCAN single point, 2 runs (16 atoms, 128 k-points, spin-polarised, light settings): 14 to 15 s each on 16 vCPUs (AMD EPYC).", "r²SCAN relaxation (8 atoms, 320 k-points, 7 steps): 26 s on 4 vCPUs (AMD EPYC).", "r²SCAN single point with band energies (8 atoms, 392 k-points, bands at 186 k-points): 23 s on 4 vCPUs (AMD EPYC).", "r²SCAN single point with density of states (8 atoms, 245 k-points, 1,960-point k-mesh for the density of states): 9 s on 4 vCPUs (AMD EPYC).", "r²SCAN+SOC single point with density of states (8 atoms, 245 k-points, 1,960-point k-mesh for the density of states): 25 s on 16 vCPUs (AMD EPYC).", "Together these used 31 vCPU-minutes."]}}